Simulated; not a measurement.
{"formula": "CaPt4P2", "space_group": "P4_2/mnm", "property": "optical response and colour of a metal", "method": {"name": "r²SCAN", "program": "dft", "known_error": "In our tests on 21 metals, its reflectance near 633 nm missed the measured one by 4 percentage points in the median, but by 19 to 28 in copper, TiN and AuAl₂, and in an earlier test by 38 in VN."}, "notes": ["The spectrum is that of independent particles, without local fields or spin–orbit coupling. The free electrons' damping isn't calculated, but taken as 0.1 eV. The transitions between bands are smeared by 0.1 eV, and their lifetimes, which would smooth peaks and dips, are left out.", "A reflectance is a flat surface's at normal incidence, and the colour is that of its mirror reflection in daylight. They and ε are means over polarisations. The film is free-standing and has that mean ε, and the sunlight is AM1.5G. The sphere is far smaller than the wavelength, and a value for a range is a mean over photon energy.", "The lowest plasmon is taken as the first energy at which ε₁ rises through zero with an ε₂ under 2, or under 5 if that zero is sharp. The strongest peak of energy loss can lie far higher. Over 8 eV ε₁ often grazes zero, so the plasmon can be many eV wide, and another zero could have counted. Its energy hasn't been tested against measurement."], "values": {"unscreened_plasma_energy_of_free_electrons_eV": 3.62, "least_unscreened_plasma_energy_over_polarisations_eV": 3.57, "polarisation_of_plasmon_and_onset": "none, as they are those of the mean ε", "lowest_plasmon_eV": 16.9, "interband_onset_eV": null, "reflectance_percent": {"450 nm": 44, "550 nm": 54, "633 nm": 57, "650 nm": 58}, "permittivity_at_633_nm": {"ε1": -3.7, "ε2": 19}, "interband_ε2": {"0.5 eV": 77, "0.75 eV": 56, "1 eV": 32, "1.25 eV": 32, "1.5 eV": 23, "2 eV": 18, "3 eV": 9.9, "5 eV": 6.7}, "plasmonic_quality_−ε1/ε2_at_633_nm": 0.2, "colour_CIELAB": {"L*": 78, "a*": 0, "b*": 9, "C*": 9}, "sunlight_absorbed_by_an_opaque_piece_percent": 42, "daylight_through_a_10_nm_film_percent": 29, "width_of_hyperbolic_range_eV": 0.0, "absorption_of_a_small_sphere_in_water_um2_per_um3": {"400 to 700 nm": 20, "700 to 1350 nm": 5.4}, "mean_interband_ε2_from_800_to_2500_nm": 41}, "structure": {"cell": {"a": 7.823, "c": 3.698}, "sites": [["Ca", "2a", 0, 0, 0], ["Pt", "8i", 0.1869, 0.5661, 0], ["P", "4f", 0.2707, 0.2707, 0]], "relaxed_in": "r²SCAN", "starting_structure": "a calculated one from the Alexandria database"}, "ground_state": {"method": "r²SCAN", "program": "dft", "energy_above_hull_meV_per_atom": 121, "magnetic_order": "none"}, "notes_on_the_results": {"notes": ["The free electrons' plasma energy is 3.62 eV (3.6 across c and 3.7 along c). The mean ε₁ first rises through zero at 3.17 eV, but with an ε₂ of 8.8 that is too damped to count as a plasmon. The lowest zero that is sharp, or has little loss, is the plasmon at 16.90 eV.", "The mean ε₂ of the transitions between bands is already over 1 at 0.3 eV, the lowest energy that is looked at, so no onset is given. A clear window, in which it stays under 1 just above the plasmon, is looked for only where the plasmon lies under 5 eV.", "The absorption of a small sphere of it in water has no strong, clear peak between 0.5 and 5 eV, but rises to 50 μm² per μm³ by 5 eV. The sphere's plasmon needs ε₁ near −3.5 and a small ε₂.", "From 2.65 eV to 3.36 eV, ε₁ is negative for one polarisation and positive for another, and that is the widest of several such stretches. But to count as hyperbolic it has to be larger in size than ε₂ in both, and no such range is 0.05 eV wide. Within that stretch it comes nearest at 3.22 eV, where ε is 0.92 + 8.4i across c and −1.0 + 9.0i along c."]}, "run_times": {"this_property": ["r²SCAN single point with independent-particle optics (14 atoms, 252 k-points, 63-point k-mesh for the optics, 212 bands, k·p interpolation between the k-points): 3.0 min on 4 vCPUs (Intel Xeon)."]}}